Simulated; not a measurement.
{"formula": "C14H15ClO2", "space_group": "P2_1", "property": "Bader charges", "method": {"name": "r²SCAN+rVV10, with Bader's analysis of the density", "program": "our DFT code", "known_error": "In our tests on over 100 crystals, our DFT code's and VASP's mean charges of an element differed by 0.01 e in the median, and by about 0.3 e at most, in perchlorates, where our DFT code's match a calculation with all the electrons."}, "notes": ["Sites are numbered by element in the order of the structure's list, and are given only where an element's atoms differ by 0.05 e or more.", "A Bader charge is not an oxidation state: in a salt it's usually smaller, and in an alloy it also counts how the atoms share the space.", "Our own script averages the atoms' charges, and gives any maximum of the density on a bond between two like atoms of a non-metal or metalloid to those atoms.", "The remaining notes are on the crystal's structure and ground state.", "In a crystal of molecules, the gap in r²SCAN+rVV10 was typically 35 to 45% narrower than by G₀W₀ in our tests."], "values": {"mean_charges_e": {"C": 0.1, "H": 0.08, "O": -1.21, "Cl": -0.26}, "charges_of_unlike_sites_e": {"C1": -0.05, "C2": 0.02, "C3": 0.05, "C4": -0.06, "C5": -0.01, "C6": 0.01, "C7": 0.0, "C8": 0.98, "C9": 0.55, "C10": -0.04, "C11": 0.04, "C12": 0.0, "C13": -0.01, "C14": 0.0, "H1": 0.09, "H2": 0.07, "H3": 0.05, "H4": 0.08, "H5": 0.03, "H6": 0.01, "H7": 0.06, "H8": 0.01, "H9": 0.01, "H10": 0.06, "H11": 0.62, "H12": 0.02, "H13": 0.01, "H14": 0.04, "H15": 0.07}, "mean_basin_volumes_Å3": {"C": 9.0, "H": 6.2, "O": 17.1, "Cl": 29.5}}, "structure": {"cell": {"a": 6.434, "b": 6.304, "c": 14.415, "beta": 96.24}, "sites": [["C", "2a", 0.014, -0.0055, 0.1441], ["C", "2a", 0.0185, 0.8932, 0.3151], ["C", "2a", 0.0168, 0.1495, 0.6876], ["C", "2a", 0.0292, 0.5692, 0.4125], ["C", "2a", 0.0776, 0.5, 0.7725], ["C", "2a", 0.0892, 0.5734, 0.9384], ["C", "2a", 0.1329, 0.5386, 0.2524], ["C", "2a", 0.2457, 0.6368, 0.4501], ["C", "2a", 0.253, 0.9379, 0.3416], ["C", "2a", 0.2719, 0.5992, 0.7727], ["C", "2a", 0.2866, 0.661, 0.9369], ["C", "2a", 0.3611, 0.5795, 0.2939], ["C", "2a", 0.3669, 0.7324, 0.3776], ["C", "2a", 0.3773, 0.6806, 0.8542], ["H", "2a", 0.0259, 0.3953, 0.4151], ["H", "2a", 0.0187, 0.5625, 1.0032], ["H", "2a", 0.0614, 0.4544, 0.6271], ["H", "2a", 0.0819, 0.1259, 0.5407], ["H", "2a", 0.0994, 0.3691, 0.2514], ["H", "2a", 0.1064, 0.5933, 0.1802], ["H", "2a", 0.1674, 0.9255, 0.1418], ["H", "2a", 0.1789, 0.1154, 0.7144], ["H", "2a", 0.3262, 0.9851, 0.2792], ["H", "2a", 0.3406, 0.6122, 0.7075], ["H", "2a", 0.4205, 0.1221, 0.4301], ["H", "2a", 0.4395, 0.4315, 0.3162], ["H", "2a", 0.4514, 0.652, 0.2421], ["H", "2a", 0.4731, 0.2689, 0.5933], ["H", "2a", 0.5298, 0.754, 0.8545], ["O", "2a", 0.2717, 0.1035, 0.4081], ["O", "2a", 0.3135, 0.6174, 0.5326], ["Cl", "2a", 0.4297, 0.7348, 0.041]], "relaxed_in": "r²SCAN+rVV10", "starting_structure": "a measured one from the Crystallography Open Database"}, "ground_state": {"method": "r²SCAN+rVV10", "program": "our DFT code", "energy_above_hull_meV_per_atom": 166, "magnetic_order": "none"}, "notes_on_the_results": {"notes": ["The basins leave out 3% of the cell, where the density is under 0.001 electrons per bohr³."]}, "run_times": {"this_property": ["Our DFT code, r²SCAN+rVV10 single point with Bader charges (64 atoms, 64 k-points): 43 s on 16 vCPUs (Intel Xeon)."]}}